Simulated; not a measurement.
{"formula": "LiOsO3", "space_group": "R3c", "property": "spontaneous polarisation and its reversal", "method": {"name": "r²SCAN, by the Berry phase along a path from a relaxed non-polar structure, at 0 K", "program": "The DFT code, with our own scripts for that structure, the path, the branch and the barrier", "known_error": "In our tests on 22 ferroelectric phases, the polarisation at 0 K was typically 28% from the one measured at finite temperature and usually too high, by half or more in all five with barriers under 5 meV per atom. At worst it was 6.6 times the measured one in SrBi₂Ta₂O₉ and 3.5 times in Sn₂P₂S₆, or 1.9 and 2.3 times other published values, which we took up only after seeing those misses. No measurement tests the barrier or the field."}, "notes": ["The polarisation is the change from the reference, a non-polar structure halfway to the reversed crystal, on the one branch that the Berry phase follows over 6 points of a path from there to the crystal, which are interpolated and not relaxed. It is the charge that this route carries, and one that moves other atoms, or turns whole molecules, can give another size or the opposite sign.", "The reference was relaxed with its symmetry held, and is given with its own axes, origin and order of sites.", "The shifts of the crystal's sites run from the reference to the crystal, and are measured from the mean of the O atoms.", "The reference is the top of the path. Another route could be easier.", "The ideal field comes from the path's steepest slope of the energy against the polarisation, with the whole crystal turning over at once. Real crystals switch at far lower fields, by moving the walls between domains, if they don't break down first.", "The search went on to far references, which take a large shear, or a shift of over 1.2 Å for some atom or 0.56 Å as a root mean square.", "The values leave out spin–orbit coupling.", "The remaining notes are on the crystal's structure and ground state.", "With spin–orbit coupling a gap in r²SCAN is usually too narrow, so it needn't be nearer the real one than the gap without.", "The magnetic orders were compared without spin–orbit coupling, which is strong on Os, and can change which is lowest.", "r²SCAN can choose the wrong magnetic order, or give one to a crystal that really has none."], "caution": "The crystal's structure or ground state is in some doubt; see the notes after the results.", "structure": {"cell": {"a": 5.043, "c": 13.32}, "sites": [["Li", "6a", 0, 0, 0], ["Os", "6a", 0, 0, 0.2147], ["O", "18b", 0.0393, 0.3379, 0.2949]], "relaxed_in": "r²SCAN", "starting_structure": "a calculated one from the Materials Project"}, "values": {"spontaneous_polarisation_μC_per_cm2": 26.2, "switching_barrier_upper_bound_meV_per_atom": 6.7, "polar_well_depth_upper_bound_meV_per_atom": 6.7, "ideal_switching_field_upper_bound_MV_per_cm": 6.5, "its_components_along_the_axes_μC_per_cm2": {"c": 26.2}, "quanta_between_branches_μC_per_cm2": {"c": 218}, "shifts_along_the_polarisation_Å": {"Li": 0.51, "Os": 0.04, "O": 0.0}, "reference_band_gap_eV": 0.53, "reference_energy_above_the_crystal_meV_per_atom": 6.7, "reference_structure": {"space_group": "R-3c", "cell": {"a": 5.1, "c": 13.144}, "sites": [["Li", "6a", 0, 0, 0.25], ["Os", "6b", 0, 0, 0], ["O", "18e", 0.3744, 0, 0.25]]}}, "ground_state": {"method": "r²SCAN", "program": "dft", "energy_above_hull_meV_per_atom": 0, "magnetic_order": "antiferromagnetic"}, "notes_on_the_results": {"notes": ["The path has a gap at every point that was calculated.", "A far one, in space group C2/c, lies 425 meV per atom above the crystal. It gives no polarisation, since it came out with no gap, or one under 0.15 eV, which in a magnet may be a failing of the calculation.", "Of three far references that were found, DFT was given only the nearest two.", "The remaining notes are on the crystal's structure and ground state.", "Without a U, the gap in r²SCAN of a compound with moments on an open d shell can be several times too narrow."]}, "run_times": {"this_property": ["r²SCAN relaxation, 8 runs (10 atoms): from 13 s (6×6×6 k-mesh, spin-polarised, 6 steps) to 41 s (180 k-points, spin-polarised, 16 steps) on 16 vCPUs (AMD EPYC), summing to 3.9 min.", "r²SCAN single point (10 atoms, 432 k-points, spin-polarised): 13 s on 4 vCPUs (AMD EPYC).", "r²SCAN single point (10 atoms, 1,008 k-points, spin-polarised): 20 s on 16 vCPUs (AMD EPYC).", "r²SCAN single point with band energies, 3 runs (10 atoms, 432 k-points, spin-polarised): from 8 s (bands at 90 k-points) to 14 s (bands at 248 k-points) on 16 vCPUs (AMD EPYC), summing to 31 s.", "r²SCAN single point with Berry-phase polarisation, 6 runs (10 atoms, 8×8×8 k-mesh, spin-polarised): 22 to 84 s each on 16 vCPUs, summing to 3.8 min.", "The learned potential PET-OMat, screening of polarisation-switching paths (10 atoms, 3 paths): 27 s on 4 vCPUs (AMD EPYC).", "r²SCAN relaxation, unconverged (10 atoms, 180 k-points, spin-polarised, 40 steps): 8.1 min on 16 vCPUs (AMD EPYC).", "Together these used 4.5 vCPU-hours."]}}